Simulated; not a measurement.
{"formula": "BaF2", "space_group": "P6_3/mmc", "property": "relaxed structure and formation energy", "method": {"name": "r²SCAN", "program": "dft", "known_error": "On oxides and halides in our tests, it missed measured formation enthalpies by 0.07 eV per atom and volumes by 1% on average. Its competing phases and elements may have used one too. Put on one zero, their energies agreed within 0.13 meV per atom in nine of ten, but about one magnetic run in fifty ended in another state."}, "notes": ["A learned potential took the relaxation's first steps, and DFT finished it. No distortion of lower symmetry was looked for, except any that an order of spins or orbitals brings, so the crystal may be unstable against one.", "The hull is built from a list of measured and predicted phases of these elements, in the same method. Most of those were relaxed by a learned potential and then loosely by DFT, which in a few left the potential's cell as it was.", "A label such as F1 counts that element's sites, in the structure's order.", "The formation energy is relative to bcc Ba and F₂ molecules.", "A real form can lie above another if it is made at high pressure or temperature. DFT can also misrank two forms, as r²SCAN puts rutile above anatase, and hcp Co above bcc.", "The gap of a halide in r²SCAN is typically 25 to 35% too narrow, by our tests."], "caution": "Some of these results are doubtful; see the notes after them.", "values": {"formation_energy_eV_per_atom": -4.088, "energy_above_hull_meV_per_atom": 95, "cohesive_energy_eV_per_atom": 5.35, "band_gap_eV": 6.65, "gap_is_direct": false, "least_direct_gap_eV": 6.82, "density_g_per_cm3": 5.77, "volume_Å3_per_atom": 16.81, "magnetic_order": "none", "dimensions_of_bonding": 3, "is_polar": false, "nearest_neighbours_Å": {"Ba–F": 2.54}, "neighbours": {"Ba": "11 F (3 at 2.54, 6 at 2.95 and 2 at 3.00 Å)", "F1": "6 Ba at 2.95 Å", "F2": "5 Ba (3 at 2.54 and 2 at 3.00 Å)"}, "shortest_distances_of_other_pairs_Å": {"Ba–Ba": 3.94}, "lowest_mixture_of_other_formulas": [{"formula": "Ba2F5", "space_group": "Ibam", "share_of_atoms": 0.933, "formation_energy_eV_per_atom": -3.574, "structure_is_from": "Alexandria"}, {"formula": "Ba", "share_of_atoms": 0.067}], "energy_above_that_mixture_meV_per_atom": -753}, "measured": ["Measured on BaF2 (Fm-3m): band gap 10.59 eV.", "Measured on BaF2 (Fm-3m): band gap 10.6 eV (probably a direct gap, at 298 K, by two-photon absorption).", "Measured on BaF2 (Fm-3m): cohesive energy 5.297 eV per atom.", "Measured on BaF2 (Fm-3m): cohesive energy 1533 kJ/mol (atomization energy of the solid, per formula unit).", "Measured on BaF2 (Fm-3m): density 4.89 g/cm³ (printed as specific gravity).", "Measured on BaF2 (fluorite, Fm-3m): density 4.83 g/cm³.", "Measured on BaF2 (cubic, Fm-3m): density 4.893 g/cm³ (298 K).", "Measured on BaF2 (α): formation enthalpy -1208.8 kJ/mol, or -4.1761 eV/atom (single crystal, 298.15 K, solution calorimetry).", "Measured on BaF2 (Fm-3m): formation enthalpy -286.9 kcal/mol (single crystal, 298 K).", "Measured on BaF2 (Fm-3m): formation enthalpy -4.1703 eV/atom (298 K).", "Measured on BaF2 (Fm-3m): smallest direct gap 11.0 eV (far-UV reflectance).", "Measured on BaF2 (fluorite, Fm-3m): smallest direct gap 11.0 eV (single crystal, Γ15-Γ1 interband transition, above exciton peak, reflection spectra).", "Measured on BaF2 (Fm-3m): volume 19.86 Å³/atom (diffraction)."], "structure": {"cell": {"a": 4.403, "c": 6.009}, "sites": [["Ba", "2c", "1/3", "2/3", 0.25], ["F", "2a", 0, 0, 0], ["F", "2d", "1/3", "2/3", 0.75]], "relaxed_in": "r²SCAN", "before_relaxation": {"source": "a calculated one from the Materials Project", "space_group": "P6_3/mmc", "cell": {"a": 4.455, "c": 6.217}, "sites": [["Ba", "2c", "1/3", "2/3", 0.25], ["F", "2a", 0, 0, 0], ["F", "2d", "1/3", "2/3", 0.75]]}}, "notes_on_the_results": {"notes": ["In a separate calculation of its elastic constants at 0 K, a strain lowered the structure's energy, so it came out mechanically unstable. These values are for it undistorted.", "Through its 11 F, Ba shares faces with 12 Ba, and corners with 8 Ba.", "The crystal lies 95 meV per atom above another structure of this formula, a measured one (COD 9009004) in space group Fm-3m. That structure has a formation energy of −4.183 eV per atom and 19.8 Å³ per atom, and is listed with 3 atoms in its primitive cell. On its own mesh of k-points, that structure's gap is 7.4 eV in r²SCAN.", "The relaxed crystal is itself among the listed phases, one from the Materials Project, and the Materials Project or the COD lists a sample in its space group.", "No moments survive from a start with parallel spins.", "The band gap is indirect, from Γ to K. The least direct gap lies at K."]}, "run_times": {"relaxation_and_ground_state": ["r²SCAN single point, 2 runs (6 atoms): 6 s (108 k-points, spin-polarised) and 6 s (486 k-points) on 4 vCPUs (AMD EPYC).", "r²SCAN relaxation (6 atoms, 108 k-points, 5 steps): 7 s on 4 vCPUs (AMD EPYC).", "r²SCAN single point with band energies, 3 runs (6 atoms, 100 k-points): from 5 s (bands at 12 k-points) to 8 s (bands at 75 k-points) on 4 vCPUs (AMD EPYC), summing to 18 s.", "Together these used 2.5 vCPU-minutes."]}}